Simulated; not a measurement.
{"formula": "SnP2O7", "space_group": "P-1", "property": "band gap under pressure", "method": {"name": "r²SCAN, from cells of slightly less and more volume with the shape and atoms relaxed, at 0 K", "program": "dft", "known_error": "In our tests of r²SCAN on nine mostly stiff crystals without moments, the gap's dE/d ln V was on average 1.0 eV from the measured one and its dE/dP 7 meV per GPa, though a soft crystal's error per GPa can be many times that."}, "notes": ["The slopes leave out spin–orbit coupling, which can change them.", "The remaining notes are on the crystal's structure and ground state.", "The gap in r²SCAN is typically 20 to 30% too narrow, by our tests."], "caution": "Some of these results are doubtful; see the notes after them.", "structure": {"cell": {"a": 5.116, "b": 6.764, "c": 8.415, "alpha": 68.66, "beta": 88.81, "gamma": 88.8}, "sites": [["Sn", "2i", 0.2419, 0.2104, 0.2312], ["P", "2i", 0.2474, 0.1161, 0.6636], ["P", "2i", 0.2768, 0.4512, 0.8127], ["O", "2i", 0.0356, 0.9407, 0.2842], ["O", "2i", 0.0958, 0.6414, 0.7396], ["O", "2i", 0.1765, 0.2867, 0.9781], ["O", "2i", 0.2857, 0.344, 0.6733], ["O", "2i", 0.3099, 0.1494, 0.4804], ["O", "2i", 0.4372, 0.9623, 0.7866], ["O", "2i", 0.4439, 0.4843, 0.1746]], "relaxed_in": "r²SCAN", "starting_structure": "a calculated one from the Materials Project"}, "values": {"gap_slope_with_pressure_meV_per_GPa": 101, "gap_slope_with_log_volume_eV": -4.22, "least_direct_gap_slope_with_log_volume_eV": null, "hydrostatic_bulk_modulus_GPa": 41.9}, "ground_state": {"method": "r²SCAN", "program": "dft", "energy_above_hull_meV_per_atom": 0, "band_gap_eV": 5.08, "band_gap_with_spin_orbit_eV": 5.08, "magnetic_order": "none"}, "notes_on_the_results": {"notes": ["With 2% less and more volume (steps of 0.02 in ln V), and the shape and atoms relaxed, the pressure changes by +0.87 and −0.81 GPa, which is a bulk modulus of 41.9 GPa. Each 1% of volume changes a by 0.23%, b by 0.32% and c by 0.39%, and the angles too.", "The r²SCAN gap changes by +81 meV when squeezed and by −88 meV when stretched, so dE/d ln V is −4.22 eV and dE/dP is 100.8 meV per GPa.", "The least direct gap changes by +38 meV when squeezed and by −50 meV when stretched. Those make no single slope. The squeezed side alone gives a dE/d ln V of −1.90 eV and the stretched side −2.50, and neither counts as a result."]}, "run_times": {"this_property": ["r²SCAN relaxation in a fixed cell, 11 runs (20 atoms, 144 k-points): from 15 s (1 step) to 63 s (6 steps) on 16 vCPUs (AMD EPYC), summing to 5.6 min.", "r²SCAN single point with band energies, 3 runs (20 atoms, 45 k-points, bands at 83 k-points): 11 to 17 s each on 16 vCPUs, summing to 42 s.", "Together these used 1.7 vCPU-hours."]}}